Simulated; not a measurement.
{"formula": "BaV3O8", "space_group": "P2_1/m", "property": "relaxed structure and formation energy", "method": {"name": "r²SCAN+U (U = 1 eV on V)", "program": "dft", "known_error": "On oxides and halides with a U in our tests, it missed measured formation enthalpies by 0.03 eV per atom and volumes by 1% on average. Its competing phases and elements may have used one too. Put on one zero, their energies agreed within 0.13 meV per atom in nine of ten, but about one magnetic run in fifty ended in another state."}, "notes": ["A learned potential took the relaxation's first steps, and DFT finished it. No distortion of lower symmetry was looked for, except any that an order of spins or orbitals brings, so the crystal may be unstable against one.", "The hull is built from a list of measured and predicted phases of these elements, in the same method. Most of those were relaxed by a learned potential and then loosely by DFT, which in a few left the potential's cell as it was.", "The energies of the metals with a U, and of O₂, F₂ and Cl₂, each have a shift that is fitted to measured formation enthalpies.", "A label such as V1 counts that element's sites, in the structure's order.", "The formation energy is relative to bcc Ba, V's fitted energy and O₂'s fitted energy.", "Our list of phases has no other structure of this formula, so none was compared.", "Its gap is called direct or indirect in the zone of the magnetic cell, which is twice as large as the crystal's primitive cell and folds its bands.", "In our tests on six oxides and oxyhalides of Ti or V with one d electron, the gap in r²SCAN with a U was 0.1 to 0.7 eV too narrow in three, but about 0.8 too wide in the three whose measured gaps are only 0.1 to 0.2 eV.", "r²SCAN+U can choose the wrong magnetic order, or give one to a crystal that really has none.", "A U can give moments to a compound with one d electron that really has none, as it does the metal SrVO₃, and VO₂, whose ions really pair."], "caution": "Some of these results are doubtful; see the notes after them.", "structure": {"cell": {"a": 7.436, "b": 5.542, "c": 8.218, "beta": 107.18}, "sites": [["Ba", "2e", 0.2142, 0.25, 0.4021], ["V", "2e", 0.0716, 0.25, 0.8645], ["V", "2e", 0.5844, 0.25, 0.8175], ["V", "2e", 0.7054, 0.25, 0.2807], ["O", "2e", 0.1687, 0.25, 0.0698], ["O", "2e", 0.5669, 0.25, 0.0114], ["O", "2e", 0.8191, 0.25, 0.813], ["O", "2e", 0.827, 0.25, 0.4833], ["O", "4f", 0.1335, 0.5021, 0.7742], ["O", "4f", 0.4766, 0.003, 0.6995]], "relaxed_in": "r²SCAN+U (U = 1 eV on V)", "before_relaxation": {"source": "a calculated one from the Materials Project", "space_group": "P2_1/m", "cell": {"a": 7.443, "b": 5.543, "c": 8.245, "beta": 107.12}, "sites": [["Ba", "2e", 0.2152, 0.25, 0.4032], ["V", "2e", 0.0716, 0.25, 0.864], ["V", "2e", 0.5842, 0.25, 0.8188], ["V", "2e", 0.7058, 0.25, 0.2808], ["O", "2e", 0.1708, 0.25, 0.07], ["O", "2e", 0.5677, 0.25, 0.0143], ["O", "2e", 0.819, 0.25, 0.8134], ["O", "2e", 0.8268, 0.25, 0.4854], ["O", "4f", 0.1339, 0.5033, 0.7732], ["O", "4f", 0.4755, 0.0021, 0.7003]]}}, "values": {"formation_energy_eV_per_atom": -2.668, "energy_above_hull_meV_per_atom": 0, "band_gap_eV": 1.73, "gap_is_direct": false, "least_direct_gap_eV": 1.75, "density_g_per_cm3": 4.29, "volume_Å3_per_atom": 13.48, "magnetic_order": "antiferromagnetic", "kind_of_order_is_decided_in_this_method": true, "net_moment_μB_per_formula_unit": 0.0, "dimensions_of_bonding": 3, "is_polar": false, "nearest_neighbours_Å": {"V–O": 1.63, "Ba–O": 2.65}, "neighbours": {"Ba": "12 O at 2.65 to 3.26 Å [2 more O at 3.57 Å]", "V1 and V2": "4 O at 1.63 to 1.80 Å [VO₄ tetrahedron, uneven bonds, angles 104 to 113°]", "V3": "6 O (1 at 1.64 and 5 at 1.96 to 2.15 Å) [VO₆ octahedron, uneven bonds, angles 84 to 96°]", "O1": "1 V at 1.63 Å and 1 Ba at 2.65 Å", "O2": "2 V at 1.64 and 2.15 Å (148° apart)", "O3": "2 V at 1.76 and 1.80 Å (166° apart) and 2 Ba at 3.26 Å", "O4": "1 V at 1.64 Å and 3 Ba (2 at 2.97 and 1 at 3.14 Å)", "O5": "2 V at 1.71 and 1.96 Å (159° apart) and 1 Ba at 2.91 Å", "O6": "2 V at 1.73 and 1.99 Å (137° apart) and 2 Ba at 2.97 and 3.01 Å"}, "shortest_distances_of_other_pairs_Å": {"V–V": 3.46, "Ba–V": 3.62}, "lowest_mixture_of_other_formulas": [{"formula": "BaV2O6", "space_group": "C222", "share_of_atoms": 0.75, "formation_energy_eV_per_atom": -2.714, "structure_is_from": "the Materials Project"}, {"formula": "VO2", "space_group": "P2_1/c", "share_of_atoms": 0.25, "formation_energy_eV_per_atom": -2.465, "structure_is_from": "our own calculations"}], "energy_above_that_mixture_meV_per_atom": -16}, "measured": ["The measured magnetic order is antiferromagnetic, by heat capacity and susceptibility, on a polycrystal, at low temperature (Chakrabarty et al., arXiv:1307.4730, 2013).", "The measured Néel temperature is about 5.8 K, by heat capacity, on a polycrystal (Chakrabarty et al., arXiv:1307.4730, 2013).", "The measured Weiss temperature is −26 K, from the magnetic susceptibility, on a polycrystal (Chakrabarty et al., arXiv:1307.4730, 2013).", "A real order can be non-collinear, or repeat over a longer distance than any of the few arrangements that are calculated."], "notes_on_the_results": {"notes": ["Through its 12 O, Ba shares a face with 1 V, edges with 6 Ba and 8 V, and a corner with 1 V. Through its 4 O, V1 shares edges with 2 Ba, and corners with 1 Ba and 3 V (V–O–V 159 to 166°). Through its 4 O, V2 shares edges with 3 Ba, and corners with 4 V (V–O–V 137 to 166°). Through its 6 O, V3 shares a face with 1 Ba, edges with 3 Ba, and corners with 5 V (V–O–V 137 to 159°).", "Occupations of the d shells' natural orbitals, out of 1 for each spin, with U = 1 eV on V: V1, majority 0.37, 0.35, 0.33, 0.31, 0.30 and minority 0.37, 0.34, 0.32, 0.29, 0.28; V2, majority 0.37, 0.35, 0.32, 0.31 × 2 and minority 0.36, 0.34, 0.32, 0.28 × 2; V3, majority 0.94, 0.37, 0.27, 0.26, 0.25 and minority 0.33, 0.25, 0.21 × 2, 0.10.", "The electrons with a U may settle in several states, and this is the lowest that a search found in this cell."]}, "run_times": {"relaxation_and_ground_state": ["r²SCAN+U single point, 5 runs: from 12 s (24 atoms, 36 k-points, light settings) to 1.7 min (24 atoms, 120 k-points, spin-polarised) on 4 vCPUs, summing to 3.5 min.", "r²SCAN+U single point, 14 runs (spin-polarised, light settings): from 6 s (24 atoms, 36 k-points) to 22 s (48 atoms, 18 k-points) on 16 vCPUs (AMD EPYC), summing to 3.3 min.", "r²SCAN+U single point, 3 runs (spin-polarised): from 3 s (24 atoms, 120 k-points) to 5 s (48 atoms, 60 k-points) on one H100 GPU, summing to 12 s.", "r²SCAN+U search for the lowest filling of the orbitals (24 atoms, 12 k-points, spin-polarised, light settings): 63 s on 4 vCPUs (Intel Xeon 6975P-C).", "r²SCAN+U search for the lowest filling of the orbitals (48 atoms, 6 k-points, spin-polarised, light settings): 3 s on one H100 GPU.", "r²SCAN+U relaxation (24 atoms, 36 k-points, spin-polarised, 8 steps): 5 s on one H100 GPU.", "r²SCAN+U single point with band energies, 2 runs (48 atoms, 60 k-points, spin-polarised): 72 s (bands at 55 k-points) and 3.0 min (bands at 76 k-points) on 16 vCPUs (AMD EPYC).", "r²SCAN+U single point with band energies (48 atoms, 60 k-points, bands at 15 k-points, spin-polarised): 4 s on one H100 GPU.", "Together these used 2.3 vCPU-hours and 24 s of an H100."]}}